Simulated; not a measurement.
{"formula": "CdSe", "space_group": "F-43m", "property": "relaxed structure and ground state", "method": {"name": "AM05", "program": "VASP 6.6.1", "in_general": "The crystal is relaxed with density functional theory in VASP, a plane-wave PAW code, using AM05, a GGA functional, with spin. DFT starts from a learned potential's guess (PET-MAD or PET-OMat) where that lies near the starting structure, and from the starting structure too where the guess goes far. A few collinear magnetic orders are tried wherever a moment survives, and the relaxation keeps the starting symmetry unless such an order lowers it. All this is at 0 K, for perfectly ordered crystals, without zero-point energy, spin–orbit coupling, a Hubbard U or long-range dispersion forces. VASP gives the energies, forces and stresses, and our own optimiser moves the atoms and the cell, with the stress corrected for the finite cutoff."}, "structure": {"cell": {"a": 6.104}, "sites": [["Cd", "4a", 0, 0, 0], ["Se", "4c", 0.25, 0.25, 0.25]], "relaxed_in": "AM05", "starting_structure": "a calculated one from the Materials Project", "before_relaxation": {"space_group": "F-43m", "cell": {"a": 6.141}, "sites": [["Cd", "4a", 0, 0, 0], ["Se", "4c", 0.25, 0.25, 0.25]]}}, "values": {"volume_Å3_per_atom": 28.44, "density_g_per_cm3": 5.59, "formation_energy_eV_per_atom": -0.595, "band_gap_eV": 0.56, "least_direct_gap_eV": 0.56, "magnetic_order": "none"}, "notes_on_the_results": {"notes": ["Relaxed CdSe: space group F-43m, 2 atoms in the primitive cell, 28.44 Å³ per atom, 5.59 g/cm³", "Neighbours: Cd has 4 Se at 2.64 Å [CdSe₄ tetrahedron]. Se has 4 Cd at 2.64 Å.", "Formation energy: −0.595 eV per atom, from hcp Cd (space group P6_3/mmc) and trigonal Se (space group P3_121).", "Magnetism: no moments survive from a start with parallel spins.", "Band gap (AM05): 0.56 eV, direct, at Γ."]}, "run_times": {"this_calculation": ["VASP, AM05 single point, 3 runs (2 atoms): from 13 s (1,024 k-points) to 15 s (5×5×5 k-mesh, spin-polarised, light settings) on 16 vCPUs, summing to 41 s.", "The learned potential PET-OMat, finite-difference Hessian to precondition DFT's relaxation (2 atoms): 9 s on 4 vCPUs (Intel Xeon).", "VASP, AM05 relaxation (2 atoms, 6×6×6 k-mesh, 3 steps): 22 s on 16 vCPUs (Intel Xeon).", "VASP, AM05 single point with band energies (2 atoms, 7×7×7 k-mesh, bands at 85 k-points): 21 s on 16 vCPUs (Intel Xeon).", "Together these used 23 vCPU-minutes."]}}